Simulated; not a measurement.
{"formula": "BiSb7Te12", "space_group": "C2/m", "property": "point defect", "of": {"defect": "Sb on Bi's site"}, "method": {"name": "HSE06 supercell at one k-point, with the atoms held where r²SCAN+rVV10 left them after a search in PBEsol, and corrected for its size", "program": "VASP 6.6.1, with our DFT code for the band gap and the permittivities, and pydefect 0.10.1 for the correction", "known_error": "This sort of defect wasn't checked systematically, but donors' levels deeper than 0.1 eV were 0.3 eV from measured ones on average, and anion vacancies' 0.5 eV."}, "notes": ["An electron that might trap itself beside it wasn't sought. Only the nearest neighbours are listed, so longer bonds may be left out.", "The remaining notes are on the crystal's structure and ground state.", "The ground state's band edges weren't searched for again with spin–orbit coupling, so its gap with that may be too wide. The ground state's two gaps alone don't show whether spin–orbit coupling has inverted the bands.", "Without spin–orbit coupling, the gap in r²SCAN+rVV10 of a compound of Pb, Bi or Po can be far wider than the real one, as it is in PbTe and Bi₂Te₃.", "With spin–orbit coupling a gap in r²SCAN+rVV10 is usually too narrow, unless the bands are inverted, so it needn't be nearer the real one than the gap without."], "caution": "Some of these results are doubtful; see the notes after them.", "values": {"host_band_gap_eV": 0.48, "stable_charges": [0], "transition_levels": []}, "structure": {"cell": {"a": 14.898, "b": 17.192, "c": 11.474, "beta": 115.62}, "sites": [["Bi", "4i", 0.1035, 0, 0.8066], ["Sb", "4i", 0.3949, 0, 0.1879], ["Sb", "8j", 0.1004, 0.2498, 0.8055], ["Sb", "8j", 0.146, 0.375, 0.1919], ["Sb", "8j", 0.1477, 0.1257, 0.1908], ["Te", "2a", 0, 0, 0], ["Te", "2b", 0, 0.5, 0], ["Te", "4g", 0, 0.2499, 0], ["Te", "4i", 0.2198, 0, 0.6411], ["Te", "4i", 0.2852, 0, 0.3531], ["Te", "8j", 0.0341, 0.3754, 0.3547], ["Te", "8j", 0.0393, 0.1284, 0.3591], ["Te", "8j", 0.215, 0.2503, 0.6455], ["Te", "8j", 0.2491, 0.3741, -0.0004]], "relaxed_in": "r²SCAN+rVV10", "starting_structure": "an ordered model of a disordered alloy, made by putting other elements into a structure from the Materials Project or the Crystallography Open Database and relaxing it with the learned potential PET-OMat"}, "ground_state": {"method": "r²SCAN+rVV10", "program": "our DFT code", "energy_above_hull_meV_per_atom": 0, "magnetic_order": "none"}, "notes_on_the_results": {"notes": ["Charges from +2 to −2 were calculated, in a supercell of 80 atoms whose images lie 13.7 Å apart. There, at one mean-value k-point, away from Γ, VASP relaxed 15 defect structures with PBEsol, and then, with r²SCAN+rVV10, the best at each charge that the defect held. A relaxation stops, often at its first step in the second functional, once it is predicted to gain under 4 meV more in the first or 8 meV in the second, and that gain is counted. One that runs out of steps may have up to 50 meV left. The size correction (after Kumagai and Oba) uses a static permittivity of 24 to over 200 by axis, from our DFT code's perturbation theory with r²SCAN. That functional gives this crystal a direct gap of only 0.34 eV, so the permittivity is a rough one, from a coarse k-mesh that avoids the points of high symmetry.", "VASP then ran HSE06 on one of the defect's structures and on the perfect cell, with the atoms held. Those are the states that were stable in r²SCAN or might become so, and the hybrid hasn't tested any other charge. The valence-band top is the perfect cell's highest level, moved by r²SCAN's step from its k-point to the true top, and the gap of 0.5 eV is HSE06's by our DFT code. These values leave out spin–orbit coupling, which narrows the ground state's gap by 0.14 eV.", "The defect is neutral at every Fermi level, with no level found in the gap. No positive state was found to be stable in the gap. No negative state was found to be stable in the gap.", "Counting from the valence-band top, the study from r²SCAN+rVV10's energies, in the same gap, has no level in the gap.", "At a charge of 0, it has 6 Te at 3.00 to 3.16 Å, where Bi had 6 Te at 3.07 to 3.20 Å."]}, "run_times": {"this_property": ["Our DFT code, r²SCAN single point (40 atoms, 8 k-points): 31 s on 4 vCPUs (Intel Xeon).", "Our DFT code, r²SCAN single point (40 atoms, 36 k-points): 30 s on 16 vCPUs (AMD EPYC).", "Our DFT code, r²SCAN single point with band energies, 4 runs (40 atoms, 3×3×3 k-mesh): from 37 s (bands at 30 k-points) to 77 s (bands at 59 k-points) on 16 vCPUs (AMD EPYC), summing to 3.2 min.", "Our DFT code, r²SCAN single point with band energies (40 atoms, 18 k-points, bands at 4 k-points): 75 s on 4 vCPUs (Intel Xeon 6975P-C).", "Our DFT code, HSE06 single point with band energies (40 atoms, 4 k-points, bands at 5 k-points): 10 min on 32 vCPUs (AMD EPYC).", "Our DFT code, r²SCAN DFPT permittivity and Born charges with their ground state (40 atoms, 9 k-points): 3.4 min on one H100 GPU.", "Our DFT code, r²SCAN DFPT Γ-point phonons with their ground state (40 atoms, 9 k-points): 11 s on one H100 GPU.", "pydefect, finite-size charge corrections, 12 runs: 3 to 5 s each on 4 vCPUs (AMD EPYC), summing to 46 s.", "Its runs, timed or not, include those on the perfect crystal, and the semilocal search for the defect's structures."]}}